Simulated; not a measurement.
{"formula": "SrGaO2Cl", "space_group": "C2/m", "property": "refractive index and optical absorption", "method": {"name": "r²SCAN by independent particles, moved to HSE06's gap, without excitons, local fields, phonons or spin–orbit coupling", "program": "dft", "known_error": "In our tests on 54 crystals with direct gaps over 1.2 eV, it missed the refractive index measured below the gap by 3% on average, while Abbe numbers were about a quarter too high, and absorption near the edge was often only half the measured."}, "notes": ["The remaining notes are on the crystal's structure and ground state.", "The gap in r²SCAN is typically 20 to 30% too narrow, by our tests."], "structure": {"cell": {"a": 9.898, "b": 3.945, "c": 9.346, "beta": 102.5}, "sites": [["Sr", "4i", 0.1047, 0, 0.2875], ["Ga", "4i", 0.361, 0, 0.9983], ["O", "4i", 0.1859, 0, 0.0456], ["O", "4i", 0.4771, 0, 0.8541], ["Cl", "4i", 0.165, 0, 0.6223]], "relaxed_in": "r²SCAN", "starting_structure": "a calculated one from the Open Quantum Materials Database"}, "values": {"refractive_index_at_long_wavelengths": 1.74, "electronic_permittivity": 3.04, "refractive_index_at_589_nm": 1.77, "refractive_index_at_589_nm_by_polarisation": {"nearly perpendicular to the ab plane": 1.74, "along b": 1.77, "at 8° from a": 1.78}, "birefringence_at_long_wavelengths": 0.039, "birefringence_at_589_nm": 0.041, "abbe_number": 47, "onset_of_direct_absorption_at_1_per_μm_eV": 5.56, "onset_above_band_gap_eV": 0.46, "onset_of_direct_absorption_at_10_per_μm_eV": 6.0, "direct_absorption_at_589_nm_per_μm": 0, "efficiency_of_an_ideal_solar_cell_0.5_μm_thick_by_direct_absorption_percent": 0.0}, "ground_state": {"method": "r²SCAN", "program": "dft", "energy_above_hull_meV_per_atom": 24, "magnetic_order": "none"}, "notes_on_the_results": {"notes": ["Every transition is moved up by 1.01 eV, which makes the least direct gap 5.52 eV, as in HSE06. The band gap in HSE06 is 5.10 eV, and without phonons nothing is absorbed between the two.", "The transition across r²SCAN's least direct gap, at Γ, is allowed: its Kane energy 2|p|²/m is 2.51 eV, as a mean over polarisations. Another strong transition lies only 0.15 eV higher, and isn't counted.", "Some polarisation reaches 1 per μm at 5.52 eV, and at 5.93 eV all of them do, a spread of 0.41 eV. The first polarisation lies along b and the last nearly perpendicular to the bc plane, 90° apart.", "Up to 13 eV, the mean ε₂, smoothed by 0.1 eV, has a peak of 4.9 at 10.1 eV.", "The onsets share the error of HSE06's gap. In our tests on crystals other than halides to which it gave 4 to 6 eV, HSE06 missed 14 measured band gaps by 0.4 eV on average, nearly always too narrow, and 28 edges of absorption by as much, either way."]}, "run_times": {"this_property": ["HSE06 single point with band energies, 2 runs (10 atoms, 30 k-points): 5 s (bands at 1 k-point) and 6 s (bands at 4 k-points) on 16 vCPUs (AMD EPYC).", "r²SCAN single point with independent-particle optics (10 atoms, 96 k-points, 48-point k-mesh for the optics, 88 bands, k·p interpolation between the k-points): 53 s on 4 vCPUs (Intel Xeon).", "r²SCAN single point with independent-particle optics (10 atoms, 96 k-points, 1 k-point for the optics, 32 empty bands): 18 s on 4 vCPUs (Intel Xeon).", "Together these used 7.7 vCPU-minutes."]}}